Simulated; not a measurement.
{"series": "Capture at the (+2/+1) level of H_i in wurtzite GaN, alone and with a neighbouring defect", "what_changes": "the neighbour", "about": "These values are gathered from the members' own records, and the series may have further members that aren't given here. A pair of members is compared in the methods that have both. The methods disagree on it if two put it in opposite orders, each by more than any stated margin, and it's otherwise too close to tell if one is within that margin. Signs are counted likewise. A percentage is null where the mean size is within the margin. Agreement between methods doesn't show that they're right.", "quantities": [{"quantity": "the level above the valence band, in eV", "methods_and_checks": ["DFT, in supercells of 120 to 224 sites, with the screened hybrid HSE06, r²SCAN with 1/ε∞ of exact exchange (DD-r²SCAN), the middle-range hybrid HISS and plain r²SCAN. Each has its own band edges and its own curves, along the line between the two charges' minima. A small v is a vacancy. HSE06's levels passed their lab check, missing 55 measured ones, mostly in Si, Ge and GaN, by 0.13 eV on average (10% of the gap), while HISS's and r²SCAN's failed it. HSE06's differences within a host missed by 0.14 eV, nearly their own mean size, its only three in oxides were about 0.4 eV too shallow, and no gate oxide or silicon nitride was checked."], "members": [{"member": "v_N–H_i", "note": "+1 is never the stable charge. Its own record has further notes.", "HSE06": 2.53, "DD-r²SCAN": 2.73, "HISS": 3.02, "r²SCAN": 1.87}, {"member": "H_i–N_i", "note": "Its own record has further notes. It's outside the gap in r²SCAN.", "HSE06": 0.08, "HISS": 0.25, "r²SCAN": -0.37}, {"member": "O_N–H_i", "note": "+1 is never the stable charge. Its own record has further notes.", "HSE06": 2.9, "DD-r²SCAN": 3.09, "HISS": 3.38, "r²SCAN": 2.24}, {"member": "S_N–H_i", "note": "+1 is never the stable charge. Its own record has further notes.", "HSE06": 2.96, "DD-r²SCAN": 3.13, "HISS": 3.39, "r²SCAN": 2.31}, {"member": "Mn_Ga–H_i", "note": "Its own record has further notes.", "HSE06": 0.25, "DD-r²SCAN": 0.36, "HISS": 0.24}]}, {"quantity": "the mean of the two charges' relaxation energies, in eV", "methods_and_checks": ["DFT, in supercells of 120 to 224 sites, with the screened hybrid HSE06, r²SCAN with 1/ε∞ of exact exchange (DD-r²SCAN), the middle-range hybrid HISS and plain r²SCAN. Each has its own band edges and its own curves, along the line between the two charges' minima. A small v is a vacancy. These missed their lab check: 20 in HSE06, mostly in GaN, were too large by 0.17 eV on average (53% of their mean), as an offset and not a factor, though changes within a host were good to 28%."], "members": [{"member": "v_N–H_i", "note": "+1 is never the stable charge. Its own record has further notes. HSE06's, DD-r²SCAN's, HISS's and r²SCAN's rest on an extended curve.", "HSE06": 1.13, "DD-r²SCAN": 1.21}, {"member": "H_i–N_i", "note": "Its own record has further notes.", "HSE06": 0.93, "DD-r²SCAN": 0.94, "r²SCAN": 0.62}, {"member": "O_N–H_i", "note": "+1 is never the stable charge. Its own record has further notes. HSE06's, DD-r²SCAN's, HISS's and r²SCAN's rest on an extended curve.", "DD-r²SCAN": 1.11, "HISS": 1.27}, {"member": "S_N–H_i", "note": "+1 is never the stable charge. Its own record has further notes. HSE06's, DD-r²SCAN's, HISS's and r²SCAN's rest on an extended curve.", "HSE06": 0.89, "DD-r²SCAN": 0.96, "HISS": 1.01, "r²SCAN": 0.81}, {"member": "Mn_Ga–H_i", "note": "Its own record has further notes. r²SCAN's rests on an extended curve.", "HSE06": 0.7, "DD-r²SCAN": 0.66, "HISS": 0.75, "r²SCAN": 0.59}]}, {"quantity": "the classical barrier to capturing an electron, in eV, where the level is in the gap and the curves give one under 2.5", "methods_and_checks": ["DFT, in supercells of 120 to 224 sites, with the screened hybrid HSE06, r²SCAN with 1/ε∞ of exact exchange (DD-r²SCAN), the middle-range hybrid HISS and plain r²SCAN. Each has its own band edges and its own curves, along the line between the two charges' minima. A small v is a vacancy. These missed their lab check: half of 16 in HSE06 were 0.12 to 2.3 eV where the measured activation energy is under 0.09, so a high one doesn't show that the real capture is slow."], "members": [{"member": "v_N–H_i", "note": "+1 is never the stable charge. Its own record has further notes. HSE06's, DD-r²SCAN's, HISS's and r²SCAN's rest on an extended curve.", "HSE06": 0.04, "DD-r²SCAN": 0.01, "HISS": 0.0}, {"member": "H_i–N_i", "note": "Its own record has further notes. HSE06's rests on an extended curve."}, {"member": "O_N–H_i", "note": "+1 is never the stable charge. Its own record has further notes. HSE06's, DD-r²SCAN's, HISS's and r²SCAN's rest on an extended curve.", "DD-r²SCAN": 0.05, "HISS": 0.07}, {"member": "S_N–H_i", "note": "+1 is never the stable charge. Its own record has further notes. HSE06's, DD-r²SCAN's, HISS's and r²SCAN's rest on an extended curve.", "DD-r²SCAN": 0.04, "HISS": 0.03}, {"member": "Mn_Ga–H_i", "note": "Its own record has further notes. HSE06's, DD-r²SCAN's and r²SCAN's rest on an extended curve."}]}, {"quantity": "the classical barrier to capturing a hole, in eV, where the level is in the gap and the curves give one under 2.5", "methods_and_checks": ["DFT, in supercells of 120 to 224 sites, with the screened hybrid HSE06, r²SCAN with 1/ε∞ of exact exchange (DD-r²SCAN), the middle-range hybrid HISS and plain r²SCAN. Each has its own band edges and its own curves, along the line between the two charges' minima. A small v is a vacancy. These missed their lab check: half of 16 in HSE06 were 0.12 to 2.3 eV where the measured activation energy is under 0.09, so a high one doesn't show that the real capture is slow."], "members": [{"member": "v_N–H_i", "note": "+1 is never the stable charge. Its own record has further notes.", "HSE06": 0.66}, {"member": "H_i–N_i", "note": "Its own record has further notes."}, {"member": "O_N–H_i", "note": "+1 is never the stable charge. Its own record has further notes."}, {"member": "S_N–H_i", "note": "+1 is never the stable charge. Its own record has further notes."}, {"member": "Mn_Ga–H_i", "note": "Its own record has further notes.", "HSE06": 0.07, "DD-r²SCAN": 0.03, "HISS": 0.08, "r²SCAN": 0.08}]}]}